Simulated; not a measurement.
{"material": "amorphous SiO₂/largely crystalline HfO₂ with an oxide layer of 50% Gd and 50% La, at 10.9×10¹⁴ cations/cm²", "family": "thinner and thicker dipole layers between amorphous silica and largely crystalline hafnia", "design": {"dopant": "Gd", "codopant": "La", "share": 50, "cations": 12}, "added_cations_1e14_per_cm2": {"Gd": 5.44, "La": 5.44}, "method": "Learned potentials made this structure. NEP89 quenched the two films, and PET-MAD relaxed them, and then, with every mass set to 25 u, melted the middle of the stack at 5000 K, held it at 3200 K for 4.5 ps, cooled it to 1400 K in 9 ps and then to 100 K, and relaxed it. r²SCAN in VASP at 420 eV (PAW, Γ point, dipole correction) then relaxed it for up to 12 steps, towards 0.12 eV/Å. Atoms tagged 0 stayed where the potentials put them, and those tagged 2 moved as one body. A threshold shift is the vacuum step of a blank, which is the same stack with a layer of HfO₂, less this stack's. The learned potential is poor for open 4f shells, so it melted Y in place of Gd, and only the DFT relaxation tells the two apart. There Gd is trivalent, with its 4f electrons held in the core, so their levels are left out of the gap. Our DFT code has no PAW file of Eu, Gd or Yb with 4f in the core, so VASP calculated these cells. The undoped ones are our DFT code's. The blank's layer has as many cations as this one. What HSE06 adds to the blank is taken from a blank with eight. No cell was tested for whether bonds still join the silica to the hafnia.", "check_against_measurements": "At this dose the method failed its check. With La, Al and Y, mean shifts from the blank were 0.37 V off, where predicting no shift gives 0.29, though the three came out in the measured order. From the stack with no layer, which wasn't the check's zero, they were 0.20 V off. The measured values were interpolated or scaled from other doses, and the other elements and quantities are unchecked at this one. Measured with Gd alone, in other stacks: about −0.35 V from a cap of unknown dose, though +0.11 V without the gate's silicon overlayer (Caraveo-Frescas et al., Applied Physics Letters, 2012). Measured with La alone, in other stacks: −55 mV for each 10¹⁴/cm² (Suarez-Segovia et al., IEEE Electron Device Letters), and −0.35 V from a cap of unknown dose (Sato et al., VLSI Symposium 2008).", "limits": "There is no silicon channel, gate metal or fixed charge, and the layer was put at the interface by hand. The potentials have no explicit long-range electrostatics. PET-MAD's energies favour large dipoles more than r²SCAN's do, so it probably exaggerates differences between layers. The slab's free faces can set its gap. The melt's height is fixed by an assumed volume for each oxide, which the added thickness mostly repeats.", "note": "This is one small glass. Its step scatters from glass to glass by 0.6 to 1.2 V, depending on the layer, so only the mean of many is a prediction. A state's shares are of its weight inside VASP's PAW spheres, and another division would give other shares.", "zero_of_the_shifts": "The blank only adds HfO₂ to HfO₂, which should shift nothing, yet its vacuum step lies 0.41 ± 0.05 V from that of the stack with no layer, for an unknown cause. So the zero of these shifts is unsure by about that much, and those from the blank were mostly more negative than the measured ones.", "threshold_shift_of_all_cells_V": {"mean": -0.717, "standard_error": 0.077, "cells": 127, "mean_from_the_stack_with_no_layer": -0.307}, "r2SCAN": {"vacuum_step_hafnia_less_silica_eV": -0.553, "slab_gap_eV": 4.062, "highest_filled_state_shares": {"O": 0.89, "Si": 0.0, "Hf": 0.07, "La": 0.03, "Gd": 0.01}, "lowest_empty_state_shares": {"O": 0.16, "Si": 0.0, "Hf": 0.75, "La": 0.0, "Gd": 0.08}, "threshold_shift_V": -0.917, "largest_force_left_eV_per_angstrom": 0.132, "dopants": {"Gd": {"effective_coordination_number": 5.32, "oxygen_bond_angstrom": 2.304, "share_of_its_oxygens_on_Si": 0.35, "share_of_its_oxygens_on_Hf": 0.68}, "La": {"effective_coordination_number": 5.31, "oxygen_bond_angstrom": 2.435, "share_of_its_oxygens_on_Si": 0.41, "share_of_its_oxygens_on_Hf": 0.66}}, "Si_O_Si_bridges": 41, "oxygens_on_one_Si": 14, "O_O_bonds": 0}, "structure_from_the_learned_potentials": {"cell_angstrom": [10.5, 10.5, 31.0], "elements": "O O O O O Si Si O Si Si Si O Si Si O O O Si O Si Si O O Si Si Si O O O O O Si O O O O O O O O Si O O O Si O O O O O O O O Si O O O Si Si O Si Si Si O Si O Si O O O O O Hf O O O Hf O Hf O O O O O O O Hf O O O Hf Hf O O O O Hf O O O O O O Hf Hf O Hf O Hf O O Hf O O Hf Hf O O Hf O Hf O Hf O Hf O Hf O O Hf O Hf O O Hf O O O O O O O Hf Hf O O O O O O O O La O O O O La La Gd Gd Gd O La O Gd La O La Gd O Gd O O", "tags": "101011000000111100101101001100010011001110100001010111001011010010110110211222221212112212212221212111111112222111222112211211122212121221211211111111111111111111111111111111", "positions_angstrom": [[1.765, 9.303, 11.234], [6.463, 9.793, 5.319], [0.038, 5.364, 13.065], [7.145, 3.904, 5.7], [6.882, 7.899, 12.118], [9.392, 0.751, 9.101], [5.062, 9.721, 6.157], [4.737, 3.018, 6.243], [2.286, 0.317, 6.237], [1.471, 7.931, 7.506], [6.609, 5.971, 8.592], [3.157, 4.156, 7.973], [2.388, 0.125, 11.923], [3.377, 6.197, 11.456], [1.218, 8.076, 9.084], [5.087, 2.951, 13.675], [5.326, 6.929, 8.218], [5.747, 4.28, 6.435], [3.074, 10.442, 13.394], [3.699, 2.698, 7.433], [0.489, 8.754, 10.371], [5.174, 2.944, 11.018], [3.79, 0.089, 5.601], [5.416, 3.876, 12.363], [8.681, 3.822, 6.268], [6.807, 9.943, 8.586], [10.09, 10.049, 9.885], [4.453, 7.374, 11.031], [4.597, 8.189, 6.047], [6.177, 4.528, 7.986], [0.676, 4.201, 8.612], [3.989, 2.172, 10.216], [8.748, 3.639, 7.888], [8.982, 10.395, 5.38], [4.21, 5.021, 12.218], [6.774, 6.33, 10.179], [1.889, 9.407, 6.948], [8.011, 6.479, 7.872], [9.814, 2.172, 9.816], [7.738, 0.655, 9.152], [2.187, 4.326, 9.249], [4.516, 2.015, 8.652], [9.329, 4.549, 10.499], [9.978, 0.842, 7.596], [9.97, 1.032, 5.98], [5.452, 10.163, 7.696], [8.366, 7.775, 5.557], [1.122, 1.038, 12.329], [2.732, 6.909, 7.253], [3.531, 0.786, 10.922], [0.962, 0.732, 5.373], [7.604, 1.139, 15.545], [2.562, 3.049, 10.226], [7.298, 8.461, 13.638], [9.45, 2.54, 5.621], [2.49, 1.681, 7.11], [10.052, 0.345, 14.892], [7.912, 9.303, 5.898], [6.008, 7.718, 10.761], [6.34, 8.998, 9.836], [9.066, 6.73, 6.612], [1.269, 6.268, 13.662], [4.341, 6.862, 6.908], [4.889, 5.607, 6.003], [8.58, 0.75, 14.277], [9.337, 5.275, 5.93], [9.714, 3.711, 9.19], [8.554, 5.487, 16.257], [0.046, 7.358, 6.942], [2.598, 5.625, 10.126], [10.01, 7.727, 11.108], [7.828, 9.237, 7.532], [9.585, 9.403, 24.141], [9.588, 5.922, 22.041], [5.938, 6.079, 18.311], [0.198, 0.653, 23.862], [6.916, 7.653, 25.232], [5.765, 2.403, 25.671], [4.326, 2.401, 24.152], [2.957, 9.394, 25.614], [9.562, 2.615, 21.951], [0.513, 5.903, 25.677], [4.388, 5.959, 22.07], [5.766, 5.906, 25.671], [4.412, 2.509, 22.056], [6.621, 8.061, 20.459], [6.917, 4.154, 25.237], [2.956, 5.898, 25.625], [3.779, 9.303, 21.99], [0.198, 4.151, 23.865], [9.582, 2.403, 24.144], [0.377, 8.569, 19.046], [2.92, 0.651, 23.666], [5.446, 4.151, 23.855], [2.957, 2.394, 25.63], [9.104, 9.319, 21.893], [9.584, 5.903, 24.14], [1.837, 3.066, 20.896], [0.513, 2.4, 25.681], [7.721, 0.162, 18.713], [1.282, 0.869, 16.917], [1.432, 2.671, 14.382], [1.836, 5.593, 21.639], [3.345, 4.198, 21.512], [3.169, 0.133, 17.635], [6.661, 3.164, 17.686], [8.411, 7.508, 21.346], [5.447, 7.649, 23.846], [4.328, 5.899, 24.151], [2.923, 7.639, 23.666], [8.204, 2.407, 25.609], [4.844, 4.216, 17.863], [5.268, 10.249, 17.575], [10.246, 10.442, 19.183], [1.665, 7.648, 25.25], [1.664, 4.148, 25.257], [8.173, 4.153, 23.652], [7.228, 5.495, 20.935], [5.461, 6.415, 20.232], [8.173, 0.657, 23.652], [6.914, 0.654, 25.235], [10.434, 4.472, 19.571], [6.091, 1.416, 18.777], [8.204, 9.404, 25.602], [0.208, 4.302, 21.465], [5.218, 4.526, 15.896], [3.661, 0.652, 21.249], [2.921, 4.141, 23.673], [0.514, 9.401, 25.678], [4.33, 9.399, 24.143], [8.457, 7.382, 13.979], [1.666, 0.649, 25.253], [4.693, 4.391, 20.008], [0.201, 7.654, 23.856], [1.683, 0.787, 14.834], [5.766, 9.403, 25.664], [8.205, 5.907, 25.604], [2.629, 0.673, 19.598], [8.175, 7.651, 23.649], [5.367, 0.551, 20.404], [8.591, 8.752, 16.73], [5.444, 0.653, 23.85], [9.466, 7.206, 15.861], [2.709, 7.53, 21.526], [2.236, 6.78, 12.429], [2.298, 5.539, 14.67], [0.683, 7.437, 14.661], [8.678, 2.127, 13.427], [3.125, 9.455, 15.853], [2.193, 8.927, 18.191], [3.699, 7.257, 19.857], [6.86, 4.564, 12.653], [5.068, 0.049, 14.878], [2.892, 4.445, 17.304], [0.364, 7.202, 17.37], [9.684, 2.706, 17.68], [3.451, 1.507, 15.742], [1.415, 2.88, 18.443], [0.036, 2.974, 12.383], [7.039, 8.661, 18.282], [8.744, 6.212, 11.874], [8.878, 0.709, 20.791], [4.255, 2.234, 18.227], [7.151, 3.708, 15.072], [1.043, 8.212, 20.822], [9.422, 0.638, 17.162], [8.437, 4.561, 18.465], [7.372, 2.375, 20.215], [2.511, 7.3, 16.517], [6.863, 3.624, 21.824], [6.035, 8.5, 14.599], [3.343, 3.683, 15.041], [7.87, 10.003, 13.466], [8.998, 7.66, 19.434]]}, "structure_after_r2SCAN": {"cell_angstrom": [10.5, 10.5, 31.0], "elements": "O O O O O Si Si O Si Si Si O Si Si O O O Si O Si Si O O Si Si Si O O O O O Si O O O O O O O O Si O O O Si O O O O O O O O Si O O O Si Si O Si Si Si O Si O Si O O O O O Hf O O O Hf O Hf O O O O O O O Hf O O O Hf Hf O O O O Hf O O O O O O Hf Hf O Hf O Hf O O Hf O O Hf Hf O O Hf O Hf O Hf O Hf O Hf O O Hf O Hf O O Hf O O O O O O O Hf Hf O O O O O O O O La O O O O La La Gd Gd Gd O La O Gd La O La Gd O Gd O O", "tags": "101011000000111100101101001100010011001110100001010111001011010010110110211222221212112212212221212111111112222111222112211211122212121221211211111111111111111111111111111111", "positions_angstrom": [[1.759, 9.304, 11.179], [6.463, 9.793, 5.319], [-0.004, 5.405, 13.012], [7.145, 3.904, 5.7], [6.78, 7.917, 12.117], [9.386, 0.759, 9.1], [5.062, 9.721, 6.157], [4.737, 3.018, 6.243], [2.286, 0.317, 6.237], [1.471, 7.931, 7.506], [6.609, 5.971, 8.592], [3.157, 4.156, 7.973], [2.368, 0.134, 11.848], [3.333, 6.208, 11.441], [1.203, 8.069, 9.073], [5.076, 2.916, 13.59], [5.326, 6.929, 8.218], [5.747, 4.28, 6.435], [3.059, 10.457, 13.304], [3.699, 2.698, 7.433], [0.468, 8.753, 10.351], [5.152, 2.995, 10.959], [3.79, 0.089, 5.601], [5.379, 3.895, 12.319], [8.681, 3.822, 6.268], [6.807, 9.943, 8.586], [10.08, 10.048, 9.859], [4.418, 7.354, 10.991], [4.597, 8.189, 6.047], [6.177, 4.528, 7.986], [0.676, 4.201, 8.612], [3.973, 2.182, 10.199], [8.748, 3.639, 7.888], [8.982, 10.395, 5.38], [4.112, 5.002, 12.239], [6.76, 6.343, 10.17], [1.889, 9.407, 6.948], [8.011, 6.479, 7.872], [9.813, 2.18, 9.8], [7.734, 0.664, 9.137], [2.179, 4.325, 9.242], [4.516, 2.015, 8.652], [9.3, 4.572, 10.463], [9.978, 0.842, 7.596], [9.97, 1.032, 5.98], [5.452, 10.163, 7.696], [8.366, 7.775, 5.557], [1.103, 1.047, 12.246], [2.732, 6.909, 7.253], [3.529, 0.781, 10.863], [0.962, 0.732, 5.373], [7.504, 1.18, 15.361], [2.542, 3.044, 10.21], [7.229, 8.509, 13.608], [9.45, 2.54, 5.621], [2.49, 1.681, 7.11], [9.97, 0.41, 14.697], [7.912, 9.303, 5.898], [5.966, 7.721, 10.742], [6.327, 8.994, 9.818], [9.066, 6.73, 6.612], [1.195, 6.359, 13.598], [4.341, 6.862, 6.908], [4.889, 5.607, 6.003], [8.491, 0.798, 14.095], [9.337, 5.275, 5.93], [9.712, 3.718, 9.184], [8.444, 5.536, 16.131], [0.046, 7.358, 6.942], [2.583, 5.626, 10.103], [9.976, 7.745, 11.082], [7.828, 9.237, 7.532], [9.34, 9.438, 23.874], [9.365, 5.954, 21.793], [5.749, 6.137, 18.1], [-0.048, 0.688, 23.594], [6.671, 7.687, 24.965], [5.52, 2.437, 25.404], [4.08, 2.436, 23.884], [2.712, 9.429, 25.346], [9.349, 2.668, 21.712], [0.268, 5.938, 25.41], [4.177, 6.012, 21.813], [5.52, 5.941, 25.404], [4.181, 2.554, 21.812], [6.407, 8.102, 20.23], [6.672, 4.188, 24.97], [2.71, 5.932, 25.358], [3.59, 9.318, 21.726], [-0.047, 4.186, 23.597], [9.337, 2.438, 23.877], [0.164, 8.589, 18.834], [2.674, 0.686, 23.399], [5.2, 4.186, 23.588], [2.711, 2.428, 25.363], [8.913, 9.322, 21.681], [9.338, 5.938, 23.873], [1.633, 3.137, 20.673], [0.268, 2.435, 25.414], [7.542, 0.192, 18.5], [1.162, 0.969, 16.751], [1.329, 2.704, 14.255], [1.643, 5.643, 21.409], [3.14, 4.246, 21.267], [2.992, 0.205, 17.474], [6.501, 3.199, 17.434], [8.182, 7.534, 21.117], [5.201, 7.684, 23.579], [4.083, 5.934, 23.884], [2.678, 7.674, 23.398], [7.959, 2.441, 25.342], [4.714, 4.269, 17.669], [5.101, 10.321, 17.348], [10.08, 10.475, 19.015], [1.42, 7.683, 24.983], [1.418, 4.183, 24.99], [7.928, 4.188, 23.385], [7.026, 5.553, 20.676], [5.254, 6.473, 20.004], [7.928, 0.692, 23.385], [6.668, 0.688, 24.967], [10.258, 4.544, 19.378], [5.934, 1.461, 18.546], [7.959, 9.438, 25.335], [0.024, 4.351, 21.259], [5.118, 4.623, 15.733], [3.514, 0.685, 21.032], [2.675, 4.175, 23.406], [0.269, 9.435, 25.411], [4.085, 9.434, 23.876], [8.386, 7.426, 13.925], [1.42, 0.684, 24.985], [4.56, 4.422, 19.813], [-0.044, 7.688, 23.589], [1.607, 0.794, 14.695], [5.52, 9.438, 25.397], [7.96, 5.941, 25.337], [2.478, 0.758, 19.416], [7.93, 7.685, 23.382], [5.231, 0.632, 20.197], [8.6, 8.784, 16.604], [5.198, 0.688, 23.582], [9.418, 7.22, 15.753], [2.505, 7.562, 21.266], [2.182, 6.831, 12.368], [2.205, 5.648, 14.632], [0.574, 7.536, 14.544], [8.582, 2.169, 13.236], [2.925, 9.544, 15.722], [1.978, 9.028, 18.041], [3.463, 7.23, 19.57], [6.792, 4.631, 12.593], [4.997, 0.155, 14.795], [2.782, 4.518, 17.136], [0.281, 7.15, 17.264], [9.518, 2.792, 17.47], [3.335, 1.565, 15.578], [1.24, 3.0, 18.223], [-0.002, 3.0, 12.333], [6.865, 8.672, 18.016], [8.676, 6.234, 11.862], [8.665, 0.732, 20.577], [4.109, 2.287, 18.03], [7.092, 3.768, 15.002], [0.837, 8.221, 20.591], [9.301, 0.687, 16.985], [8.252, 4.611, 18.343], [7.208, 2.485, 19.902], [2.451, 7.338, 16.497], [6.598, 3.657, 21.563], [6.017, 8.584, 14.634], [3.263, 3.749, 14.847], [7.787, 10.033, 13.314], [8.789, 7.676, 19.22]]}, "run_times": ["melt and quench of 2 cells with the learned potential PET-MAD, 64 runs (174 atoms): 2,532 to 4,941 s each on 4 vCPUs (AMD EPYC, Intel Xeon).", "r²SCAN relaxation in VASP, 127 runs (174 atoms): 2,236 to 8,205 s each on 16 vCPUs (AMD EPYC, Intel Xeon).", "HSE06 single point in VASP, 4 runs (174 atoms): 1,864 to 2,504 s each on 16 vCPUs (AMD EPYC, Intel Xeon)."]}